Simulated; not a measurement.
{"material": "monolayer GeS on ZrTe₂", "family": "contacts to monolayer semiconductors", "design": {"channel": "GeS", "contact": "ZrTe2", "face": null}, "system": "monolayer GeS on ZrTe₂", "channel": "GeS", "contact": "ZrTe₂", "contact_structure": "1T", "contact_face": "(0001)", "method": "One unstrained sheet on a slab of the contact, relaxed in r²SCAN+rVV10 by our DFT code, with 0.1 eV of Gaussian smearing, from a structure that the learned potential PET-MAD had chosen and relaxed. The free sheet's HSE06 band edges, with spin–orbit shifts from r²SCAN in VASP, are placed by the electrostatic potential at the sheet's innermost atoms. The values are the cells' weighted mean.", "check_against_measurements": {"summary": "Against published spectra of 18 monolayers on clean conductors (such as those of Bruix et al.), hole barriers were 0.20 eV off (root mean square, and 0.64 at worst), and the change from one channel to another 0.13 eV off, while three monolayer transistors' electron barriers (Xing et al. and Liu et al.) were 0.16 to 0.63 eV under the calculated ones. The change from one contact to another is much less sure: in those spectra it was 0.23 eV off, no better than predicting no change (0.20), and in devices, mostly of thicker flakes that were calculated as one sheet, it was 0.34 eV off against 0.42, a gain that rests on one laboratory's series, with only 5 of 14 large calculated changes measured at half their size or more. One more measured contact gave no result, as its relaxation didn't settle. A later comparison, with one spectrum each of MoSSe, WSSe, PtTe₂, phosphorene, arsenene and PbI₂ (such as that of Sakano et al.), was worse: their hole barriers were 0.38 eV off (0.73 for phosphorene), and a change of channel 0.41 eV, against 0.73 for predicting none. Beyond those, only the dichalcogenides of Mo and W, PtSe₂, InSe and GaSe were compared. The other properties, the metallic compounds and most of the other contacts weren't.", "properties": {"electron barrier": {"bar": "missed, with an error of 0.23 eV in a change of contact in spectra, against 0.20 for predicting no change, though it met the bar in devices and, over all the spectra, for a change of channel", "least_change_taken_as_resolved": "0.45 eV"}, "hole barrier": {"bar": "missed, with an error of 0.23 eV in a change of contact in spectra, against 0.20 for predicting no change, though it met the bar in devices and, over all the spectra, for a change of channel", "least_change_taken_as_resolved": "0.45 eV"}}, "failed": {"a barrier's change between two contacts, against spectra": "an error in a change of 0.23 eV, against a bar of 0.40 and 0.20 for predicting no change, though it beat that against devices"}}, "limits": "This is an ideal, clean and static contact to an undoped sheet, unlike a metal that is evaporated straight onto one. The free sheet's edges are moved rigidly, which leaves out the contact's screening of the gap and the mixing of their states. Barriers read from transistors can be far lower. Only pure Fe, Co and Ni have spin, and no charge density wave is looked for, though a contact's free top layer can relax into one. The sheet can shift one thin slab's work function by up to about 0.3 eV.", "definitions": "The electron barrier is the sheet's conduction edge less the Fermi level, and the hole barrier the Fermi level less its valence edge. The spacing is between the two facing planes of atoms. The work of separation parts the two without letting either relax.", "free_sheet": {"structure": "puckered", "lattice_A": [3.532, 4.607], "ionisation_energy_eV": 5.555, "electron_affinity_eV": 3.155}, "values": {"electron_barrier_eV": 1.776, "hole_barrier_eV": 0.623, "work_function_of_slab_underside_eV": 5.01, "vacuum_level_change_on_adding_sheet_eV": -0.038, "rigid_work_of_separation_J_per_m2": 0.285, "spacing_between_outer_planes_A": 3.357}, "cells": [{"contact_thickness": "2 layers", "contact_strains": [0.0339, -0.0346], "area_A2": 179.0, "weight": 1, "values": {"electron_barrier_eV": 1.776, "hole_barrier_eV": 0.623, "work_function_of_slab_underside_eV": 5.01, "vacuum_level_change_on_adding_sheet_eV": -0.038, "rigid_work_of_separation_J_per_m2": 0.285, "spacing_between_outer_planes_A": 3.357}, "largest_force_eV_per_A": 0.01, "structure_from_learned_potential": {"cell_A": [[-10.597, 9.213, 0.0], [-3.532, -13.82, 0.0], [0.0, 0.0, 30.512]], "symbols": ["Ge", "Ge", "S", "S", "Ge", "Ge", "S", "S", "Ge", "Ge", "S", "S", "Ge", "Ge", "S", "S", "Ge", "Ge", "S", "S", "Ge", "Ge", "S", "S", "Ge", "Ge", "S", "S", "Ge", "Ge", "S", "S", "Ge", "Ge", "S", "S", "Ge", "Ge", "S", "S", "Ge", "Ge", "S", "S", "Te", "Te", "Te", "Te", "Te", "Te", "Te", "Te", "Te", "Te", "Te", "Te", "Te", "Zr", "Zr", "Zr", "Zr", "Zr", "Zr", "Zr", "Zr", "Zr", "Zr", "Zr", "Zr", "Zr", "Te", "Te", "Te", "Te", "Te", "Te", "Te", "Te", "Te", "Te", "Te", "Te", "Te", "Te", "Te", "Te", "Te", "Te", "Te", "Te", "Te", "Te", "Te", "Te", "Te", "Te", "Zr", "Zr", "Zr", "Zr", "Zr", "Zr", "Zr", "Zr", "Zr", "Zr", "Zr", "Zr", "Zr", "Te", "Te", "Te", "Te", "Te", "Te", "Te", "Te", "Te", "Te", "Te", "Te", "Te"], "positions_A": [[-24.646, -9.046, 20.833], [-22.896, -6.711, 23.51], [-24.645, -8.328, 23.148], [-22.869, -6.036, 21.195], [-24.642, -4.427, 20.882], [-22.881, -2.093, 23.509], [-24.646, -3.706, 23.186], [-22.879, -1.421, 21.191], [-24.634, 0.216, 20.923], [-22.864, 2.512, 23.512], [-24.644, 0.904, 23.241], [-22.891, 3.18, 21.194], [-21.103, -13.618, 20.908], [-19.338, -11.303, 23.509], [-21.112, -12.913, 23.216], [-19.353, -10.637, 21.19], [-21.104, -8.995, 20.927], [-19.33, -6.71, 23.512], [-21.112, -8.314, 23.25], [-19.359, -6.038, 21.195], [-21.111, -4.408, 20.904], [-19.34, -2.095, 23.493], [-21.111, -3.705, 23.226], [-19.346, -1.418, 21.175], [-21.112, 0.188, 20.849], [-19.357, 2.516, 23.49], [-21.109, 0.897, 23.173], [-19.332, 3.185, 21.17], [-17.578, -13.627, 20.876], [-15.816, -11.303, 23.487], [-17.577, -12.918, 23.2], [-15.803, -10.63, 21.167], [-17.58, -9.037, 20.832], [-15.831, -6.707, 23.502], [-17.578, -8.326, 23.153], [-15.801, -6.034, 21.185], [-17.58, -4.44, 20.853], [-15.826, -2.1, 23.511], [-17.582, -3.714, 23.16], [-15.808, -1.424, 21.196], [-14.044, -4.397, 20.923], [-12.268, -2.103, 23.505], [-14.048, -3.708, 23.246], [-12.29, -1.428, 21.189], [-0.093, 0.106, 17.455], [-3.62, 1.895, 17.461], [-3.618, -2.013, 17.482], [-3.618, -5.917, 17.47], [-3.625, -9.813, 17.455], [-7.154, 3.652, 17.46], [-7.16, -0.247, 17.455], [-7.158, -4.148, 17.451], [-7.158, -8.039, 17.443], [-10.69, 5.421, 17.446], [-10.686, 1.536, 17.448], [-10.684, -2.361, 17.474], [-10.68, -6.271, 17.478], [-2.422, -0.04, 15.694], [-5.936, 1.732, 15.692], [-5.932, -2.168, 15.701], [-5.938, -6.068, 15.689], [-5.949, -9.966, 15.679], [-9.476, 3.5, 15.68], [-9.486, -0.397, 15.684], [-9.487, -4.29, 15.695], [-9.478, -8.187, 15.685], [-2.418, -3.934, 15.692], [-2.407, -7.834, 15.687], [-12.998, -2.522, 15.698], [-9.466, 7.398, 15.698], [-1.207, -1.952, 13.93], [-4.744, -0.187, 13.922], [-4.743, -4.08, 13.922], [-4.739, -7.979, 13.918], [-4.736, -11.883, 13.927], [-8.269, 1.585, 13.921], [-8.269, -2.312, 13.93], [-8.276, -6.2, 13.924], [-4.747, 3.716, 13.915], [-11.812, 3.367, 13.918], [-11.812, -0.539, 13.917], [-11.809, -4.437, 13.923], [-8.275, 5.489, 13.918], [0.0, 0.0, 10.55], [-3.532, 1.772, 10.55], [-3.532, -2.126, 10.55], [-3.532, -6.024, 10.55], [-3.532, -9.922, 10.55], [-7.065, 3.544, 10.55], [-7.065, -0.354, 10.55], [-7.065, -4.252, 10.55], [-7.065, -8.15, 10.55], [-10.598, 5.315, 10.55], [-10.598, 1.417, 10.55], [-10.598, -2.48, 10.55], [-10.598, -6.378, 10.55], [-2.355, -0.118, 8.775], [-5.888, 1.654, 8.775], [-5.888, -2.244, 8.775], [-5.888, -6.142, 8.775], [-5.888, -10.04, 8.775], [-9.42, 3.426, 8.775], [-9.42, -0.472, 8.775], [-9.42, -4.37, 8.775], [-9.42, -8.268, 8.775], [-2.355, -4.016, 8.775], [-2.355, -7.914, 8.775], [-12.952, -2.599, 8.775], [-9.42, 7.324, 8.775], [-1.178, -2.008, 7.0], [-4.71, -0.236, 7.0], [-4.71, -4.134, 7.0], [-4.71, -8.032, 7.0], [-4.71, -11.93, 7.0], [-8.242, 1.536, 7.0], [-8.242, -2.362, 7.0], [-8.242, -6.26, 7.0], [-4.71, 3.662, 7.0], [-11.775, 3.307, 7.0], [-11.775, -0.591, 7.0], [-11.775, -4.489, 7.0], [-8.242, 5.434, 7.0]]}, "structure_after_dft": {"cell_A": [[-10.597, 9.213, 0.0], [-3.532, -13.82, 0.0], [0.0, 0.0, 30.512]], "symbols": ["Ge", "Ge", "S", "S", "Ge", "Ge", "S", "S", "Ge", "Ge", "S", "S", "Ge", "Ge", "S", "S", "Ge", "Ge", "S", "S", "Ge", "Ge", "S", "S", "Ge", "Ge", "S", "S", "Ge", "Ge", "S", "S", "Ge", "Ge", "S", "S", "Ge", "Ge", "S", "S", "Ge", "Ge", "S", "S", "Te", "Te", "Te", "Te", "Te", "Te", "Te", "Te", "Te", "Te", "Te", "Te", "Te", "Zr", "Zr", "Zr", "Zr", "Zr", "Zr", "Zr", "Zr", "Zr", "Zr", "Zr", "Zr", "Zr", "Te", "Te", "Te", "Te", "Te", "Te", "Te", "Te", "Te", "Te", "Te", "Te", "Te", "Te", "Te", "Te", "Te", "Te", "Te", "Te", "Te", "Te", "Te", "Te", "Te", "Te", "Zr", "Zr", "Zr", "Zr", "Zr", "Zr", "Zr", "Zr", "Zr", "Zr", "Zr", "Zr", "Zr", "Te", "Te", "Te", "Te", "Te", "Te", "Te", "Te", "Te", "Te", "Te", "Te", "Te"], "positions_A": [[-24.65, -9.048, 20.736], [-22.89, -6.708, 23.365], [-24.644, -8.324, 23.05], [-22.858, -6.04, 21.04], [-24.638, -4.432, 20.791], [-22.878, -2.096, 23.377], [-24.643, -3.712, 23.098], [-22.876, -1.43, 21.052], [-24.632, 0.211, 20.85], [-22.867, 2.508, 23.383], [-24.645, 0.893, 23.168], [-22.896, 3.174, 21.057], [-21.1, -13.626, 20.826], [-19.339, -11.309, 23.382], [-21.111, -12.924, 23.138], [-19.355, -10.645, 21.056], [-21.102, -8.994, 20.858], [-19.333, -6.71, 23.378], [-21.113, -8.324, 23.181], [-19.365, -6.038, 21.053], [-21.109, -4.385, 20.824], [-19.338, -2.101, 23.358], [-21.11, -3.716, 23.152], [-19.348, -1.422, 21.033], [-21.117, 0.2, 20.762], [-19.352, 2.509, 23.355], [-21.11, 0.89, 23.088], [-19.328, 3.177, 21.027], [-17.58, -13.606, 20.793], [-15.812, -11.311, 23.354], [-17.577, -12.929, 23.121], [-15.804, -10.637, 21.027], [-17.586, -9.032, 20.74], [-15.825, -6.706, 23.36], [-17.578, -8.324, 23.061], [-15.792, -6.04, 21.033], [-17.58, -4.444, 20.756], [-15.82, -2.1, 23.371], [-17.578, -3.714, 23.064], [-15.8, -1.431, 21.047], [-14.041, -4.384, 20.849], [-12.269, -2.104, 23.367], [-14.047, -3.718, 23.175], [-12.294, -1.426, 21.043], [-0.108, 0.121, 17.429], [-3.64, 1.905, 17.449], [-3.635, -2.003, 17.459], [-3.635, -5.906, 17.448], [-3.64, -9.804, 17.433], [-7.17, 3.661, 17.439], [-7.173, -0.235, 17.43], [-7.173, -4.128, 17.43], [-7.174, -8.016, 17.435], [-10.706, 5.445, 17.432], [-10.707, 1.553, 17.441], [-10.702, -2.353, 17.456], [-10.699, -6.259, 17.455], [-2.43, -0.03, 15.675], [-5.949, 1.741, 15.669], [-5.951, -2.16, 15.67], [-5.955, -6.056, 15.666], [-5.961, -9.952, 15.669], [-9.49, 3.514, 15.666], [-9.495, -0.384, 15.672], [-9.492, -4.282, 15.674], [-9.484, -8.178, 15.669], [-2.423, -3.926, 15.672], [-2.417, -7.824, 15.668], [-13.015, -2.513, 15.67], [-9.485, 7.408, 15.668], [-1.223, -1.945, 13.903], [-4.752, -0.181, 13.902], [-4.75, -4.077, 13.901], [-4.75, -7.974, 13.901], [-4.753, -11.871, 13.906], [-8.284, 1.594, 13.904], [-8.287, -2.302, 13.905], [-8.289, -6.197, 13.9], [-4.756, 3.721, 13.899], [-11.822, 3.369, 13.898], [-11.819, -0.534, 13.9], [-11.816, -4.433, 13.902], [-8.282, 5.492, 13.9], [0.0, 0.0, 10.701], [-3.532, 1.772, 10.701], [-3.532, -2.126, 10.701], [-3.532, -6.024, 10.701], [-3.532, -9.922, 10.701], [-7.065, 3.544, 10.701], [-7.065, -0.354, 10.701], [-7.065, -4.252, 10.701], [-7.065, -8.15, 10.701], [-10.598, 5.315, 10.701], [-10.598, 1.417, 10.701], [-10.598, -2.48, 10.701], [-10.598, -6.378, 10.701], [-2.355, -0.118, 8.93], [-5.888, 1.654, 8.93], [-5.888, -2.244, 8.93], [-5.888, -6.142, 8.93], [-5.888, -10.04, 8.93], [-9.42, 3.426, 8.93], [-9.42, -0.472, 8.93], [-9.42, -4.37, 8.93], [-9.42, -8.268, 8.93], [-2.355, -4.016, 8.93], [-2.355, -7.914, 8.93], [-12.952, -2.599, 8.93], [-9.42, 7.324, 8.93], [-1.178, -2.008, 7.152], [-4.71, -0.236, 7.152], [-4.71, -4.134, 7.152], [-4.71, -8.032, 7.152], [-4.71, -11.93, 7.152], [-8.242, 1.536, 7.152], [-8.242, -2.362, 7.152], [-8.242, -6.26, 7.152], [-4.71, 3.662, 7.152], [-11.775, 3.307, 7.152], [-11.775, -0.591, 7.152], [-11.775, -4.489, 7.152], [-8.242, 5.434, 7.152]]}}], "run_times": ["starting structure from the learned potential PET-MAD (122 atoms): 48 s on 16 vCPUs (AMD EPYC).", "r²SCAN+rVV10 relaxation in our DFT code (122 atoms): 1,273 s on 60 vCPUs (AMD EPYC).", "r²SCAN+rVV10 single point in our DFT code (122 atoms): 130 s on 60 vCPUs (AMD EPYC).", "r²SCAN+rVV10 single points on the whole and its two parts in our DFT code (122 atoms): 193 s on 60 vCPUs (AMD EPYC)."]}